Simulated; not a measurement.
{"formula": "Ag3Au2Zn4", "space_group": "C2/m", "property": "orbital make-up of the electronic states", "method": {"name": "r²SCAN, with Löwdin's projections of the states", "program": "our DFT code", "known_error": "In our tests on 61 crystals, our DFT code and VASP agreed within 0.05 eV on a centre and 1 point on a share nine times in ten, but another choice of orbitals often changes a share by 10 to 60% of itself, and typically moves a centre by 0.1 eV, or by 0.3 for an early metal's d and 0.7 for a metal's p."}, "notes": ["Our DFT code projects the states on free atoms' orbitals, made orthogonal by Löwdin's method, and our own script averages over energy, so counts and shares are approximate.", "A shell's centre is the mean energy of the middle 80% of its filled states, over all its element's atoms, and its marks are the means around their 10% and 90% points. Its count includes its share of the bonds, so a formally empty shell has one too.", "In our tests against measurement (in arXiv:1505.05245 and arXiv:2007.11150), r²SCAN put the d states of Zn and Cd 1.6 to 3.2 eV too high.", "Energies are from the Fermi level, and states are counted down to −12 eV, or −17 for Zn 3d. A shell may have gaps between its marks, so its centre is a mean and needn't be a level. Weight in a distant band can pull a mark far out, and the centre too.", "Densities of states are of both spins, and are converged to about 5%, except beside narrow peaks and in dips. Those at the Fermi level are averaged over about 0.1 eV, so beside a steep edge they take in its tail.", "These states are calculated without spin–orbit coupling, which would split Au 5d."], "caution": "Some of these results are doubtful; see the notes after them.", "structure": {"cell": {"a": 7.64, "b": 4.473, "c": 8.29, "beta": 88.79}, "sites": [["Ag", "2a", 0, 0, 0], ["Ag", "4i", 0.333, 0, 0.4315], ["Au", "4i", 0.3329, 0, 0.7835], ["Zn", "4i", -0.0004, 0, 0.3338], ["Zn", "4i", 0.3335, 0, 0.1078]], "relaxed_in": "r²SCAN", "starting_structure": "a calculated one from the Alexandria database"}, "values": {"filled_shells": {"Ag 4d": {"electrons_per_atom": 9.9, "centre_eV": -5.23, "lower_mark_eV": -6.8, "upper_mark_eV": -4.0}, "Au 5d": {"electrons_per_atom": 9.8, "centre_eV": -5.04, "lower_mark_eV": -7.0, "upper_mark_eV": -3.8}, "Zn 3d": {"electrons_per_atom": 10.0, "centre_eV": -7.82, "lower_mark_eV": -8.2, "upper_mark_eV": -6.8}}, "states_at_the_fermi_level_per_eV_per_atom": 0.25, "mean_states_per_eV_per_atom_in_ranges_from_the_fermi_level": {"−1.5 to 0 eV": 0.27, "−0.3 to 0 eV": 0.26, "0 to 0.3 eV": 0.24, "0 to 1.5 eV": 0.21}, "shares_at_the_fermi_level_percent": {"Au 5d": 5, "Ag 4d": 5, "Zn 3d": 1, "the rest": 89}, "states_at_the_fermi_level_per_eV_per_atom_of_its_element": {"Ag 4d": 0.038, "Au 5d": 0.057, "Zn 3d": 0.005}}, "ground_state": {"method": "r²SCAN", "program": "our DFT code", "energy_above_hull_meV_per_atom": 13, "magnetic_order": "none"}, "notes_on_the_results": {"notes": ["Within 1.5 eV of the Fermi level the density of states, per eV and atom and averaged over about 0.1 eV, is highest (0.30) at −1.00 eV. Within 1.5 eV of the Fermi level it is lowest (0.18) at the upper end of that range.", "The rest of the states lies in shells that aren't named, such as most elements' outer s, or in no orbital, as between the atoms. At the Fermi level it is so large that the named shells are a poor description. Most metals' empty p shells aren't projected on, so their neighbours' counts and shares take in part of that weight."]}, "run_times": {"this_property": ["Our DFT code, r²SCAN single point with density of states (9 atoms, 405 k-points, 2,312-point k-mesh for the density of states): 36 s on 16 vCPUs (AMD EPYC)."]}}